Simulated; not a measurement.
{"formula": "Cs3RbCo2Cl8", "space_group": "P-3m1", "property": "band gap", "method": {"name": "HSE06, without phonons or spin–orbit coupling", "program": "dft", "known_error": "In our tests on 44 magnetic insulators of 3d metals, HSE06 missed the measured gap, mostly an edge of absorption, by 0.7 eV on average, and was usually too wide."}, "notes": ["Excitations within a partly filled d shell can absorb light far below this gap.", "The remaining notes are on the crystal's structure and ground state.", "r²SCAN+U+rVV10 can choose the wrong magnetic order, or give one to a crystal that really has none."], "caution": "The crystal's structure or ground state is in some doubt; see the notes after the results.", "values": {"band_gap_eV": 4.66, "gap_type": "indirect", "valence_top_at": "L", "conduction_bottom_at": "Γ", "least_direct_gap_eV": 4.74, "least_direct_gap_at": "M", "sizes_of_the_largest_moments_within_atomic_spheres_μB": {"Co": 2.58}}, "structure": {"cell": {"a": 7.493, "c": 9.747}, "sites": [["Cs", "1a", 0, 0, 0], ["Cs", "2d", "1/3", "2/3", 0.3711], ["Rb", "1b", 0, 0, 0.5], ["Co", "2d", "1/3", "2/3", 0.8071], ["Cl", "2d", "1/3", "2/3", 0.0355], ["Cl", "6i", 0.1742, 0.8258, 0.709]], "relaxed_in": "r²SCAN+U+rVV10 (U = 2.3 eV on Co)", "starting_structure": "a calculated one from the Alexandria database"}, "ground_state": {"method": "r²SCAN+U+rVV10", "program": "dft", "energy_above_hull_meV_per_atom": 59, "band_gap_eV": 3.62, "magnetic_order": "antiferromagnetic", "kind_of_order_is_decided_in_this_method": false}, "notes_on_the_results": {"notes": ["The remaining notes are on the crystal's structure and ground state.", "The magnetic order is undecided, since the lowest states are too close to rank with confidence.", "The gap depends on the order: in r²SCAN+U+rVV10 and on the same k-points, another state, with a net moment of 6.0 μB per formula unit, has a gap that is 0.09 eV narrower."]}, "run_times": {"this_property": ["HSE06 single point with band energies (14 atoms, 18 k-points, bands at 2 k-points, spin-polarised): 71 s on 16 vCPUs (Intel Xeon)."]}}